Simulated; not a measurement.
{"step": "CHNH2* → NH2* + CH*", "face": "RhAl(110)", "about": "Part of a network of reactions for the thermal atomic layer deposition of RhAl on itself. The slab was cut from the crystal at rev-vdW-DF2's lattice (a = 2.990 Å), and is 6.4 Å thick, with its lowest 50% of atoms held and Al and Rh outermost. In rev-vdW-DF2 it had the lowest surface energy of 8 endings of 5 low-index faces that aren't polar, each in its smallest cell, at chemical potentials midway between those of the film's equilibria with its two neighbouring solids. In rev-vdW-DF2's tests of this slab with Cl, CO and an adatom, a finer k-mesh than the energies' moved an energy of adsorption by up to 0.04 eV (2.3%), a wider cell (where the site was the same) by 0.009 eV (0.5%), and more held layers by 0.06 eV (3.7%), where the percentages are of those energies' mean size.", "method": "Plane-wave PAW DFT in our DFT code. rev-vdW-DF2 made the structures and vibrations, from starts that learned potentials proposed, and r²SCAN+rVV10, optB88-vdW and RPBE are single points on those structures. optB88-vdW is close kin to rev-vdW-DF2, so their agreement shows little, and RPBE has no dispersion, so it binds large fragments too weakly. A star marks what is adsorbed. Each fragment is alone in its cell on a clean face, where a film that grows is crowded and rough. Energies are electronic, with no zero-point energy unless they say so. The slab is Al32Rh32, with its lowest 32 atoms held, in a cell of 1.01 nm² by 22.5 Å, with a dipole correction. Its k-mesh is 2×2 shifted for structures and 3×3 for energies, which are extrapolated from a Gaussian smearing of 0.2 eV. Each energy had a search for lower electronic states. rev-vdW-DF2's also tested for a magnet, and the other methods have spin only where it found one. Wavenumbers are with the slab held still, so by the reduced mass the stretch of a bond to one of its atoms is too low, by up to about half where that atom is much the lighter. Reactants and products are each at their lowest found, and apart, from runs that aren't among those timed here. Atoms count as bonded within 1.22 times the sum of their covalent radii plus 0.1 Å, and hollows of different stacking aren't told apart.", "search": "The learned potential PET-MAD began 18 scans and 40 guesses with the bonds half made, and refined the lowest, which it also tried at 24 other places. Another learned potential climbed from 32 copies of the lowest tops. DFT tried 1 of the lowest paths, and a lower one may exist. Moves between sites and conformers are taken to be faster than the step. One calculator jumped between all these structures, which is the likely cause of any warning on its trajectory's energy.", "known_errors": ["Against 15 barriers of small molecules on Ru, Rh, Ir and NiAl, derived from measurements (three are those of functionals that match molecular beams, one of them RPBE), the mean absolute error was 0.41 eV (46% of the mean size) in rev-vdW-DF2, 0.50 (55%) in r²SCAN+rVV10, 0.35 (39%) in optB88-vdW and 0.16 (18%) in RPBE. On average rev-vdW-DF2 put the 7 from the gas 0.56 eV (77%) too low, the 5 splittings on the surface 0.29 eV (31%) too low and the 3 recombinations 0.28 eV (22%) too high. In rev-vdW-DF2, 29 differences between them of over 0.2 eV (0.87 on average) were 58% off, and 86% had the right sign. So rev-vdW-DF2 missed our pass mark (0.2 eV and 25%, with differences under 50% off and 85% right in sign). RPBE met it. Trends between faces are barely tested. No measured case had a halogen, a precursor or a large ligand, or was on Mo or a silicide.", "A random 162 steps were searched again on PET-MAD alone, about three times as hard and from another seed. In rev-vdW-DF2 its top was over 0.1 eV lower (about 14% of a typical barrier) in 24, and that much higher in 11. Only 10 of the lower ones were converged saddles that lead to the products, and those were at most 0.5 eV lower.", "As a test of the program alone, VASP made r²SCAN+rVV10 single points on the same structures for 1099 steps of smaller fragments without spin. Its barriers differed from our DFT code's by a mean 0.004 eV (0.6% of their mean size), and by at most 0.03."], "outcome": "The top is a saddle that was converged on DFT's forces, with a negative curvature along its mode. DFT relaxations from its two sides gave the structures before and after it. Those could stop at 0.05 eV/Å, so either may be a shelf and no true minimum.", "top_above_the_reactants_eV": {"rev-vdW-DF2": 1.0, "r²SCAN+rVV10": 1.01, "optB88-vdW": 0.97, "RPBE": 1.12, "range": "0.15 eV, 15% of their mean size (0.04 eV without RPBE)"}, "reaction_energy_eV": {"rev-vdW-DF2": 0.09, "r²SCAN+rVV10": -0.03, "optB88-vdW": 0.0, "RPBE": 0.36, "range": "0.39 eV, 325% of their mean size (0.12 eV without RPBE)", "signs": "too near zero to tell"}, "rates": {"about": "By transition-state theory, at kT/h over the highest in free energy of the top and the two sides, with no tunnelling, diffusion or count of equivalent paths. Where two fragments meet, a constant is per site, and is to be multiplied by both coverages. The adsorbate's atoms vibrate harmonically on a rigid slab, with imaginary modes and those under 50 cm⁻¹ raised to that, which understates the entropy of what is loosely bound.", "°C": [200, 300, 400], "forward": {"rev-vdW-DF2_zero_point_change_to_the_top_eV": -0.14, "rev-vdW-DF2_prefactor_over_the_top_at_300_°C_per_s": "3.3e+12", "log10_rate_constant_per_s": {"rev-vdW-DF2": [3.3, 4.9, 6.1], "r²SCAN+rVV10": [3.1, 4.8, 6.0], "optB88-vdW": [3.5, 5.1, 6.3], "RPBE": [1.9, 3.8, 5.2], "range": [1.6, 1.3, 1.1], "range_without_RPBE": [0.4, 0.3, 0.3]}}, "backward": {"rev-vdW-DF2_zero_point_change_to_the_top_eV": -0.04, "rev-vdW-DF2_prefactor_over_the_top_at_300_°C_per_s": "2.0e+13", "log10_rate_constant_per_s": {"rev-vdW-DF2": [4.0, 5.7, 6.9], "r²SCAN+rVV10": [2.6, 4.5, 5.9], "optB88-vdW": [3.3, 5.1, 6.4], "RPBE": [5.6, 7.0, 8.0], "range": [3.0, 2.5, 2.1], "range_without_RPBE": [1.4, 1.2, 1.0]}}}, "in_rev-vdW-DF2": {"apart": {"CHNH2*": "C to 1 Rh", "CH*": "C to 2 Al and 2 Rh", "NH2*": "N to 1 Al and 1 Rh"}, "along_the_path": {"before": {"eV_against_the_top_on_the_structures_mesh": -0.89, "parting_C1–N3_Å": 1.5, "bonded": "C to 1 Al and 2 Rh; N to 1 Al"}, "top": {"eV_against_the_top_on_the_structures_mesh": 0.0, "parting_C1–N3_Å": 2.31, "bonded": "C to 1 Al and 2 Rh; N to 1 Al"}, "after": {"eV_against_the_top_on_the_structures_mesh": -0.61, "parting_C1–N3_Å": 3.25, "bonded": "C to 2 Al and 2 Rh; N to 1 Al and 1 Rh"}}, "at_the_top": {"bonds_to_the_slab_Å": {"C1–Rh(s)": [1.99, 1.99], "C1–Al(s)": [2.37], "N3–Al(s)": [1.87]}, "own_bonds_Å": {"C1–H2": 1.1, "N3–H4": 1.02, "N3–H5": 1.02}, "bader_charge_e": -0.93, "bader_charges_e": {"C1": -0.47, "H2": 0.09, "N3": -1.27, "H4": 0.36, "H5": 0.36}, "work_function_eV": {"clean": 5.05, "with_it": 4.51}, "d_band_centre_of_the_bonded_atoms_when_clean_eV": -1.61, "largest_move_of_a_slab_atom_Å": 0.2, "wavenumbers_cm-1": "237i 88 168 378 456 506 519 566 607 691 802 1491 3029 3379 3485", "structure_Å": "C1 0.00 0.00 1.33; H2 0.16 -0.11 2.41; N3 -1.79 1.29 2.03; H4 -1.43 2.07 2.58; H5 -2.43 0.73 2.59; Al(s) -1.68 1.19 0.16; Rh(s) -0.65 -1.25 -0.08; Rh(s) 0.96 1.03 -0.08"}}, "run_times": ["a search for a fragment's poses with the learned potential PET-MAD (69 atoms): 105 s on 16 vCPUs (AMD EPYC).", "a search for a step's saddles with the learned potential PET-MAD (69 atoms): 503 s on 16 vCPUs (AMD EPYC).", "rev-vdW-DF2 search for a saddle and its ends in our DFT code, with the learned potential PET-MAD choosing the steps (69 atoms): 215 s on 16 vCPUs (AMD EPYC).", "rev-vdW-DF2 relaxation of a slab in our DFT code (64 atoms): 21 s on 16 vCPUs (AMD EPYC).", "rev-vdW-DF2 single point on a slab in our DFT code, with a search for lower electronic states, 3 runs (64 to 69 atoms): 12 to 379 s each on 16 vCPUs (AMD EPYC, Intel Xeon).", "r²SCAN+rVV10 single point on a slab in our DFT code, with a search for lower electronic states, 2 runs (64 to 69 atoms): 55 to 175 s each on 16 vCPUs (AMD EPYC, Intel Xeon).", "optB88-vdW single point on a slab in our DFT code, with a search for lower electronic states, 2 runs (64 to 69 atoms): 19 to 28 s each on 16 vCPUs (AMD EPYC).", "RPBE single point on a slab in our DFT code, with a search for lower electronic states, 2 runs (64 to 69 atoms): 16 to 46 s each on 16 vCPUs (AMD EPYC, Intel Xeon).", "searches for saddles and their ends with a learned potential, and not DFT (69 atoms): 12 s on one shared H100.", "rev-vdW-DF2 force constants of an adsorbate by finite differences in our DFT code (69 atoms): 630 s on 16 vCPUs (Intel Xeon)."]}